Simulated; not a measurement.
{"formula": "C4H6FN3Zn", "space_group": "I-42d", "property": "Bader charges", "method": {"name": "r²SCAN+rVV10, with Bader's analysis of the density", "program": "our DFT code", "known_error": "In our tests on over 100 crystals, our DFT code's and VASP's mean charges of an element differed by 0.01 e in the median, and by about 0.3 e at most, in perchlorates, where our DFT code's match a calculation with all the electrons."}, "notes": ["Sites are numbered by element in the order of the structure's list, and are given only where an element's atoms differ by 0.05 e or more.", "A Bader charge is not an oxidation state: in a salt it's usually smaller, and in an alloy it also counts how the atoms share the space.", "Our own script averages the atoms' charges, and gives any maximum of the density on a bond between two like atoms of a non-metal or metalloid to those atoms.", "The remaining notes are on the crystal's structure and ground state.", "The gap in r²SCAN+rVV10 is typically 20 to 30% too narrow, by our tests."], "structure": {"cell": {"a": 13.33, "c": 6.452}, "sites": [["Zn", "8d", 0.1924, 0.25, 0.125], ["C", "16e", 0.0103, 0.1543, 0.7933], ["C", "16e", 0.0215, 0.7113, 0.2704], ["N", "8d", 0.0411, 0.25, 0.125], ["N", "16e", 0.1165, 0.7259, 0.2186], ["H", "16e", 0.0265, 0.0764, 0.8344], ["H", "16e", 0.0493, 0.6559, 0.5722], ["H", "16e", 0.0789, 0.1849, 0.7275], ["F", "8d", 0.6849, 0.25, 0.125]], "relaxed_in": "r²SCAN+rVV10", "starting_structure": "a measured one from the Crystallography Open Database"}, "values": {"mean_charges_e": {"Zn": 1.37, "C": 0.53, "N": -1.01, "H": 0.05, "F": -0.79}, "charges_of_unlike_sites_e": {"C1": 0.0, "C2": 1.06, "N1": -1.33, "N2": -0.84, "H1": 0.02, "H2": 0.09, "H3": 0.05}, "mean_basin_volumes_Å3": {"Zn": 10.2, "C": 8.5, "N": 12.6, "H": 6.3, "F": 15.2}}, "ground_state": {"method": "r²SCAN+rVV10", "program": "our DFT code", "energy_above_hull_meV_per_atom": 109, "magnetic_order": "none"}, "notes_on_the_results": {"notes": ["The basins leave out 6% of the cell, where the density is under 0.001 electrons per bohr³."]}, "run_times": {"this_property": ["Our DFT code, r²SCAN+rVV10 single point with Bader charges (60 atoms, 81 k-points): 37 s on 16 vCPUs (AMD EPYC)."]}}